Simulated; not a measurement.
{"property": "XPS core-level shifts at a defect", "host": "α-Al₂O₃", "formula": "Al2O3", "space_group": "R-3c", "defect": "Si on a site of Al next to Y on a site of Al", "symbol": "Si_Al–Y_Al(-1)", "charge": -1, "series": ["Core-level shifts of Si in α-Al₂O₃", "Core-level shifts of Y in α-Al₂O₃", "Core-level shifts of the host's atoms around a guest on a site of Al next to Y on a site of Al in α-Al₂O₃"], "method": "Every value is calculated by DFT, and not measured, in the plane-wave PAW program VASP 6.6.1. The cell has 190 sites, on a lattice from r²SCAN in our DFT code, with one mean-value k-point, a cutoff of 410 eV and the PAW files Al_GW, O, Si_GW and Y_sv. The start is the lowest state of this charge in an earlier search of many sites, shapes and spins, in r²SCAN and HSE06. Its relaxation is in the meta-GGA r²SCAN, as a closed shell. That state's bonds, charges and core levels are used to choose at most three atoms, within 5.5 Å of the defect. On that structure, r²SCAN, the screened hybrid HSE06 and the GGA PBEsol give each one's binding energy as the difference of two total energies (ΔSCF), without and with a whole core hole. Its electron leaves the cell, the valence electrons relax, and the atoms and the other core electrons are held. The hole has no spin, and there is no spin–orbit coupling. Such an energy holds a constant of the PAW file, so only its shift is given, from a reference in the same supercell. Our own code aligns each cell with the perfect one by its far atoms' core levels, and takes out the potential of a charged defect's images, as Kumagai and Oba's point charges (Phys. Rev. B 89, 195205) in the crystal's calculated static permittivity. Bader charges are from critic2, with the smooth valence density summed in the whole density's basins, so they can differ from all-electron ones. The warm-ups start from neutral atoms' density, which in a charged cell draws a harmless warning from VASP's mixer (BRMIX).", "definitions": "A positive shift is to a higher binding energy. It's that between two peaks of one sample, with one Fermi level, in the limit of few defects. A defect that moves the Fermi level also moves all the peaks together, which isn't counted. A charged defect's own potential is counted, with no screening by free carriers or by a nearby defect of the other sign. The initial-state part is from the Kohn–Sham core level in the ground state, and the screening part is the rest, which is negative where the electrons screen the hole better than at the reference. The final state is the one that an SCF with a closed shell reached, and there are no satellites, widths or intensities. Few atoms lie beside a dilute defect, so a shift doesn't show that its peak could be seen. A small v is a vacancy.", "lab_check": "This method missed its lab check, whose mark was a mean miss of 25%. On 36 shifts of a host's atom with one or two known bonds changed, r²SCAN's mean miss was 0.63 eV, or 56% of the measured shifts' mean size (59% in HSE06 and 52% in PBEsol). Of the 34 that were measured at 0.3 eV or more, it gave 33 the right sign and 1 almost no shift, but it gave the smaller shift of Si–H in silicon the wrong sign. All are lines of O, C, Si, Ge or As, so no metal's line was checked, and none was measured at a lone defect in a bulk crystal. They are of the same bond at a surface, at an interface or in a film, where its strain, screening and charge differ. Our shift was too large in 13 of the 14 where our defect was charged (mostly O–H), and too small in 15 of the 22 where it was neutral. On 6 shifts between two forms of a guest, mostly in heavily doped or implanted samples, r²SCAN's mean miss was 2.55 eV (89%), with every sign right. Most of that miss is from two shifts in SiO₂ between forms of opposite charge, which it made about 2.5 times too large.", "known_error": "In our tests in r²SCAN, a cell about twice as large moved 35 shifts at 16 charged defects by a mean 0.02 eV (1.5% of their mean size) and at most 0.08, and 12 shifts at 6 neutral ones by a mean 0.04 eV (6%) and at most 0.15, at a deep defect in silicon. A cutoff of 600 eV with harder PAW files for the light elements moved 20 shifts by a mean 0.01 eV (0.7%). Like atoms' core levels in the perfect cells differ by up to 0.04 eV, and mostly by under 0.01, so a shift of under 0.1 eV means little. Searching 61 defects again, with three times the random moves, found a lower state at 7 of their 183 stable charges (4%).", "notes": ["In our tests on a few gas molecules, the frozen core of this PAW file for Si made Si 2p shifts about 10% larger than all-electron ΔSCF's in PySCF with bonds to F or Cl, and about 20% with bonds to O."], "lines": [{"line": "Si 2p", "atom": "Si1", "which": "the defect's own Si", "neighbours_in_r²SCAN": "3 O at 1.76 Å", "Bader_charge_in_r²SCAN_e": 1.86, "against": "the line of Si_Al(+1) in the same crystal", "shift_eV": {"r²SCAN": -3.9, "HSE06": -3.8, "PBEsol": -3.56}, "agreement_between_methods": "The three methods agree on the sign. They span 0.34 eV, or 9% of their mean size.", "parts_in_r²SCAN_eV": {"initial_state": -3.82, "screening": -0.08}, "alignment_and_images_included_in_r²SCAN_eV": -0.65, "reference_sites_in_r²SCAN": [{"neighbours": "6 O at 1.76 to 1.87 Å", "Bader_charge_e": 3.21}]}, {"line": "Y 3d", "atom": "Y2", "which": "the defect's own Y", "neighbours_in_r²SCAN": "6 O at 2.15 to 2.22 Å and 1 Si at 2.61 Å", "Bader_charge_in_r²SCAN_e": 2.06, "against": "the line of Y_Al(0) in the same crystal", "shift_eV": {"r²SCAN": -2.3, "HSE06": -2.31, "PBEsol": -2.13}, "agreement_between_methods": "The three methods agree on the sign. They span 0.18 eV, or 8% of their mean size.", "parts_in_r²SCAN_eV": {"initial_state": -1.98, "screening": -0.32}, "alignment_and_images_included_in_r²SCAN_eV": -0.33, "reference_sites_in_r²SCAN": [{"neighbours": "6 O at 2.06 to 2.29 Å", "Bader_charge_e": 2.17}]}, {"line": "O 1s", "atom": "O7", "which": "the O whose bonds the defect changes most, or one of several such, which is on or near a site of its own, 2.1 Å from the nearest part of the defect", "neighbours_in_r²SCAN": "2 Al at 1.73 to 1.74 Å and 1 Y at 2.15 Å", "Bader_charge_in_r²SCAN_e": -1.58, "against": "the line of O in the perfect crystal", "shift_eV": {"r²SCAN": -2.22, "HSE06": -2.2, "PBEsol": -2.1}, "agreement_between_methods": "The three methods agree on the sign. They span 0.12 eV, or 6% of their mean size.", "parts_in_r²SCAN_eV": {"initial_state": -1.99, "screening": -0.23}, "alignment_and_images_included_in_r²SCAN_eV": -0.29, "reference_sites_in_r²SCAN": [{"neighbours": "4 Al at 1.86 to 1.97 Å", "Bader_charge_e": -1.67}]}], "structure_in_r²SCAN": {"shape": "One Si lies on a 6-fold site of Al, with 3 O at 1.76 Å. One Y lies 0.31 Å from a 6-fold site of Al, with 6 O at 2.15 to 2.22 Å and 1 Si at 2.61 Å. Those two atoms are 2.61 Å apart.", "largest_force_eV_per_Å": 0.02, "triplet_above_the_closed_shell_at_this_structure_and_k_point_eV": 3.48, "nearest_and_most_shifted_atoms": {"columns": "atom, x, y and z (Å from the defect's middle), Bader charge (e), and initial-state shift (eV; Al 2p, O 1s, Si 2p and Y 3d) from its own site in the perfect crystal, or for one of the defect's own atoms from its reference", "rows": ["Si1 0.000 0.000 1.304 +1.86 -3.82", "Y2 0.000 0.000 -1.304 +2.06 -1.98", "O3 -0.713 1.454 1.993 -1.69 +0.29", "O4 1.616 -0.110 1.992 -1.69 +0.29", "O5 -0.902 -1.344 1.992 -1.69 +0.29", "O6 0.973 1.675 -0.380 -1.58 -1.99", "O7 -1.937 0.004 -0.380 -1.58 -1.99", "O8 0.964 -1.680 -0.379 -1.58 -1.99", "O9 -1.064 1.535 -2.512 -1.63 -1.08", "O10 -0.798 -1.689 -2.512 -1.63 -1.08", "O11 1.861 0.154 -2.512 -1.63 -1.08", "Al12 -2.511 1.441 -1.180 +2.50 -0.85", "Al13 2.505 1.453 -1.181 +2.50 -0.84", "Al14 0.007 -2.896 -1.180 +2.50 -0.84", "Al15 0.047 2.821 0.528 +2.51 -0.51", "Al16 2.421 -1.451 0.529 +2.51 -0.51"]}, "references": {"Si_Al(+1)": "One Si lies on a 6-fold site of Al, with 6 O at 1.76 to 1.87 Å.", "Y_Al(0)": "One Y lies 0.32 Å from a 6-fold site of Al, with 6 O at 2.06 to 2.29 Å."}, "primitive_cell_Å": ["-4.7596 0.0000 0.0000", "2.3798 -4.1219 0.0000", "-2.3798 1.3740 4.3321"], "supercell_matrix": [[-2, -3, -1], [0, 2, -1], [3, 0, -1]], "nearest_image_Å": 12.7}, "run_times": ["r²SCAN relaxation in VASP, with core levels and a triplet's single point, 3 runs (190 atoms): 410 to 859 s each on 16 vCPUs (AMD EPYC, Intel Xeon).", "r²SCAN relaxation of the perfect cell in VASP, with core levels and Bader charges (190 atoms): 284 s on 16 vCPUs (AMD EPYC).", "r²SCAN single point in VASP, and its Bader charges in critic2, 4 runs (190 atoms): 213 to 268 s each on 16 vCPUs (AMD EPYC, Intel Xeon).", "r²SCAN single points without a core hole and with each, in VASP, from a semilocal warm-up, 4 runs (190 atoms): 301 to 1,968 s each on 16 vCPUs (AMD EPYC).", "HSE06 single point without a core hole, in VASP, from a semilocal warm-up, 4 runs (190 atoms): 874 to 1,866 s each on 16 vCPUs (AMD EPYC, Intel Xeon).", "HSE06 single point with a core hole, in VASP, from a semilocal warm-up, 6 runs (190 atoms): 1,065 to 1,573 s each on 16 vCPUs (AMD EPYC, Intel Xeon).", "PBEsol single points without a core hole and with each, in VASP, from a semilocal warm-up, 4 runs (190 atoms): 247 to 628 s each on 16 vCPUs (AMD EPYC).", "PBEsol single point without a core hole, in VASP, from a semilocal warm-up (190 atoms): 63 s on 16 vCPUs (Intel Xeon)."]}